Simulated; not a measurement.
{"formula": "Sr2LaGaO", "space_group": "P4/mmm", "property": "electric field gradients and quadrupole couplings", "method": {"name": "r²SCAN+rVV10", "program": "dft", "known_error": "In our tests on 74 crystals, 83 quadrupole couplings of various elements lay typically 10% from the measured ones, and within 25% four times in five, though small ones can be far off."}, "notes": ["The gradients are for atoms at rest. Vzz is the tensor's principal value of largest size. A coupling is the size of eQVzz/h, for the isotope's tabulated quadrupole moment Q (Stone, IAEA, INDC(NDS)-0833, 2021)."], "caution": "Some of these results are doubtful; see the notes after them.", "structure": {"cell": {"a": 5.025, "c": 5.09}, "sites": [["Sr", "2e", 0, 0.5, 0.5], ["La", "1a", 0, 0, 0], ["Ga", "1c", 0.5, 0.5, 0], ["O", "1b", 0, 0, 0.5]], "relaxed_in": "r²SCAN+rVV10", "starting_structure": "a calculated one from the Alexandria database"}, "values": {"sites": {"Sr": {"Vzz_1e21_V_per_m2": -5.91, "asymmetry": 0.29, "isotope": "87Sr", "quadrupole_coupling_size_MHz": 43.6, "highest_NQR_line_MHz": 7.22}, "La": {"Vzz_1e21_V_per_m2": -8.56, "asymmetry": 0.0, "isotope": "139La", "quadrupole_coupling_size_MHz": 42.6, "highest_NQR_line_MHz": 9.13}, "Ga": {"Vzz_1e21_V_per_m2": -0.21, "asymmetry": 0.0, "Vzz_axis": "along c", "isotope": "69Ga", "quadrupole_coupling_size_MHz": 0.886, "highest_NQR_line_MHz": 0.443}, "O": {"Vzz_1e21_V_per_m2": 0.42, "asymmetry": 0.0, "isotope": "17O", "quadrupole_coupling_size_MHz": 0.261, "highest_NQR_line_MHz": 0.078}}}, "ground_state": {"method": "r²SCAN+rVV10", "program": "dft", "energy_above_hull_meV_per_atom": 50, "magnetic_order": "none"}, "notes_on_the_results": {"notes": ["By Löwdin's projections, Ga's p orbital along the axis of Vzz holds 0.88 electrons, and the two across it 0.83 each on average. These counts move charge from anions to cations, so they compare only between sites with like neighbours, and to about 0.03 electron. In our tests an imbalance of under 0.2 electron followed the gradient poorly.", "At Sr, La and O, a coarser mesh of k-points may change the gradient by up to a quarter, or by 0.04 × 10²¹ V/m² where it is small."]}, "run_times": {"this_property": ["r²SCAN+rVV10 single point with electric field gradients (5 atoms, 3,136 k-points): 12 s on 16 vCPUs (Intel Xeon).", "r²SCAN+rVV10 single point with electric field gradients (5 atoms, 1,458 k-points): 28 s on 4 vCPUs (Intel Xeon).", "r²SCAN+rVV10 single point (5 atoms, 686 k-points): 24 s on 4 vCPUs (Intel Xeon).", "Together these used 6.7 vCPU-minutes."]}}